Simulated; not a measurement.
{"formula": "BaNi2Sb2", "space_group": "I4/mmm", "property": "relaxed structure and formation energy", "method": {"name": "r²SCAN", "program": "dft", "known_error": "On compounds other than oxides and halides in our tests, it missed measured formation enthalpies by 0.06 eV per atom and volumes by 1.6% on average. Its competing phases and elements may have used any of our builds. Put on one zero, their energies agreed within 0.13 meV per atom in nine of ten, but about one magnetic run in fifty ended in another state."}, "notes": ["A learned potential took the relaxation's first steps, and DFT finished it. No distortion of lower symmetry was looked for, except any that an order of spins or orbitals brings, so the crystal may be unstable against one.", "The values with spin–orbit coupling rest on a further run, with no atom moved. All the others leave it out.", "The hull is built from a list of measured and predicted phases of these elements, in the same method. Most of those were relaxed by a learned potential and then loosely by DFT, which in a few left the potential's cell as it was.", "In our tests the cohesive energies of 22 transition metals missed by 0.4 eV per atom on average, and a compound carries its elements' errors in proportion.", "The states at the Fermi level are averaged over about 0.1 eV.", "The formation energy is relative to bcc Ba, ferromagnetic fcc Ni and rhombohedral Sb."], "values": {"formation_energy_eV_per_atom": -0.58, "energy_above_hull_meV_per_atom": 20, "cohesive_energy_eV_per_atom": 3.87, "band_gap_eV": 0.0, "states_at_fermi_level_per_eV_per_atom": 0.54, "unenhanced_sommerfeld_coefficient_mJ_per_K2_per_mol_of_atoms": 1.28, "density_g_per_cm3": 7.21, "volume_Å3_per_atom": 22.96, "magnetic_order": "none", "formation_energy_with_spin_orbit_eV_per_atom": -0.579, "band_gap_with_spin_orbit_eV": 0.0, "states_at_fermi_level_with_spin_orbit_per_eV_per_atom": 0.55, "dimensions_of_bonding": 3, "is_polar": false, "nearest_neighbours_Å": {"Ni–Sb": 2.53, "Ba–Sb": 3.6}, "neighbours": {"Ba": "8 Sb at 3.60 Å and 8 Ni at 3.61 Å [2 more Sb at 3.96 Å]", "Ni": "4 Sb at 2.53 Å, 4 Ni at 3.19 Å and 4 Ba at 3.61 Å", "Sb": "4 Ni at 2.53 Å, 1 Sb at 3.36 Å and 4 Ba at 3.60 Å [1 more Ba at 3.96 Å]"}, "lowest_mixture_of_other_formulas": [{"formula": "BaSb", "space_group": "P-62m", "share_of_atoms": 0.4, "formation_energy_eV_per_atom": -1.234, "structure_is_from": "OQMD"}, {"formula": "NiSb", "space_group": "P6_3/mmc", "share_of_atoms": 0.4, "formation_energy_eV_per_atom": -0.255, "structure_is_from": "the Materials Project"}, {"formula": "Ni", "share_of_atoms": 0.2}], "energy_above_that_mixture_meV_per_atom": 15}, "structure": {"cell": {"a": 4.51, "c": 11.284}, "sites": [["Ba", "2a", 0, 0, 0], ["Ni", "4d", 0, 0.5, 0.25], ["Sb", "4e", 0, 0, 0.3512]], "relaxed_in": "r²SCAN", "before_relaxation": {"source": "a calculated one from the Open Quantum Materials Database", "space_group": "I4/mmm", "cell": {"a": 4.548, "c": 11.191}, "sites": [["Ba", "2a", 0, 0, 0], ["Ni", "4d", 0, 0.5, 0.25], ["Sb", "4e", 0, 0, 0.353]]}}, "notes_on_the_results": {"notes": ["The crystal lies 20 meV per atom above another structure of this formula, one built by analogy with a form of BaNi₂As₂, in space group C2/m. That structure has a formation energy of −0.601 eV per atom and 23.2 Å³ per atom, and is listed with 5 atoms in its primitive cell. On its own mesh of k-points, that structure's gap is zero in r²SCAN.", "The relaxed crystal is itself among the listed phases, one built by analogy with a form of SrNi₂Sb₂.", "No lower state came from starting with parallel or opposed spins."]}, "run_times": {"relaxation_and_ground_state": ["The learned potential PET-OMat, first guess at the structure, which DFT may not use (5 atoms): 9 s on 4 vCPUs (AMD EPYC).", "r²SCAN single point, 11 runs: from 6 s (5 atoms, 256 k-points, light settings) to 15 s (10 atoms, 128 k-points, spin-polarised, light settings) on 4 vCPUs, summing to 1.9 min.", "r²SCAN relaxation (5 atoms, 400 k-points, 5 steps): 22 s on 4 vCPUs (Intel Xeon).", "r²SCAN single point with band energies (5 atoms, 400 k-points, bands at 184 k-points): 16 s on 4 vCPUs (AMD EPYC).", "r²SCAN single point with density of states (5 atoms, 147 k-points, 1,176-point k-mesh for the density of states): 12 s on 4 vCPUs (AMD EPYC).", "r²SCAN+SOC single point with density of states (5 atoms, 147 k-points, 1,176-point k-mesh for the density of states): 14 s on 16 vCPUs (AMD EPYC).", "Together these used 15 vCPU-minutes."]}}